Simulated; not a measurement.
{"formula": "Mo2OF8", "space_group": "C2/m", "property": "lattice thermal conductivity", "of": {"temperature_K": 300}, "method": {"name": "harmonic phonons by finite displacements in r²SCAN+U+rVV10", "program": "Our DFT code for the forces and phonopy 4.13 for the interpolation, with our own scripts for the force constants and sums", "known_error": "In our tests of r²SCAN, 11 of 136 crystals with a measured structure had an imaginary mode, and in 7 crystals whose lowest mode was at 20i to 73i cm⁻¹, VASP's lay within 9 cm⁻¹ of it."}, "notes": ["Wavevectors q are in the reciprocal axes of the conventional cell.", "The remaining notes are on the crystal's structure and ground state.", "r²SCAN+U+rVV10 can choose the wrong magnetic order, or give one to a crystal that really has none.", "A U can give moments to a compound with one d electron that really has none, as it does the metal SrVO₃, and VO₂, whose ions really pair."], "caution": "Some of these results are doubtful; see the notes after them.", "values": {"conductivity_W_per_m_K": null}, "structure": {"cell": {"a": 5.839, "b": 8.698, "c": 6.43, "beta": 88.72}, "sites": [["Mo", "4i", 0.1187, 0, 0.2627], ["O", "2a", 0, 0, 0], ["F", "4i", 0.191, 0, 0.5762], ["F", "4i", 0.4207, 0, 0.1902], ["F", "8j", 0.0885, 0.2108, 0.2928]], "relaxed_in": "r²SCAN+U+rVV10 (U = 2.7 eV on Mo)", "starting_structure": "a calculated one from the Alexandria database"}, "ground_state": {"method": "r²SCAN+U+rVV10", "program": "our DFT code", "energy_above_hull_meV_per_atom": 76, "magnetic_order": "ferromagnetic", "kind_of_order_is_decided_in_this_method": false}, "notes_on_the_results": {"notes": ["No conductivity was calculated, since the Boltzmann equation needs every phonon to be real.", "There are imaginary modes at 6 of the 6 wavevectors that were calculated. The lowest calculated mode is 181i cm⁻¹ at q = (1/2, 1/2, 0). It has 89% of its kinetic energy on F. F moves furthest. So the crystal would distort at 0 K, unless zero-point motion prevents it. Heat can make such a structure stable, which harmonic phonons can't show.", "The remaining notes are on the crystal's structure and ground state.", "The magnetic order is undecided, since the lowest states are too close to rank with confidence.", "A U works against bonds between atoms of Mo or W, and favours moments in their place. In this crystal, atoms of Mo or W have moments, and their polyhedra share edges or faces. Not all such neighbours really bond. But if these do, their moments, their couplings and the gap may be false, and a form with shorter bonds may be more stable. An oxide may also seem much more stable than it is: of 36 with such moments, the U lowered the energy above the hull in 28, and by over 100 meV per atom in 11.", "The gap in r²SCAN+U+rVV10 may be too narrow, but a U on Mo or W can also open a gap in a crystal that is really a metal."]}, "run_times": {"this_property": ["Our DFT code, r²SCAN+U+rVV10 single point, 92 runs (spin-polarised): from 13 s (11 atoms, 192 k-points) to 71 s (22 atoms, 96 k-points) on 16 vCPUs, summing to 65 min.", "Our DFT code, PBEsol+U single point (11 atoms, 60 k-points, spin-polarised): 10 s on 4 vCPUs (AMD EPYC).", "Our DFT code, PBEsol+U single point (11 atoms, 240 k-points, spin-polarised): 11 s on 16 vCPUs (AMD EPYC).", "Our DFT code, PBEsol+U relaxation, 3 runs (11 atoms, spin-polarised): from 8 s (90 k-points, 2 steps) to 24 s (128 k-points, 12 steps) on 16 vCPUs (AMD EPYC), summing to 45 s.", "Our DFT code, PBEsol+U single point with band energies, 2 runs (11 atoms, 192 k-points, spin-polarised): 9 s (bands at 16 k-points) and 18 s (bands at 168 k-points) on 16 vCPUs (AMD EPYC).", "Our DFT code, PBEsol+U DFPT permittivity and Born charges with their ground state (11 atoms, 128 k-points, 512-point k-mesh for the field's response in a reduced basis, 1,024-point k-mesh for the sum of the electric susceptibility, spin-polarised): 3.6 min on 16 vCPUs (AMD EPYC).", "phonopy, phonon spectrum and thermal properties from given force constants (11 atoms): 4 s on 4 vCPUs (AMD EPYC).", "phonopy, phonon density of states from given force constants (11 atoms): 3 s on 4 vCPUs (AMD EPYC).", "Together these used 19 vCPU-hours."]}}